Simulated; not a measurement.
{"material": "amorphous As₆Se₆₈S₂₆", "family": "infrared chalcogenide glasses", "design": {"base": "Se", "second": "S", "second_percent": 26, "third": "As", "third_percent": 6, "fourth": null, "fourth_percent": 0}, "nominal_atomic_percent": {"As": 6.0, "S": 26.0, "Se": 68.0}, "method": "One cell of this glass, which learned potentials quenched from the melt and DFT then relaxed. One cell's values scatter about the glass's. The melts were cooled under a load, which was chosen to bring six trial glasses near their measured densities. So fast a quench leaves more disorder than a real glass has, and the composition may really crystallise or unmix. VASP then calculated the cells in r²SCAN+rVV10 at one k-point, without spin. A cell counts as relaxed if no force is over 0.15 eV/Å. A learned potential proposes how the ions follow a strain or a field, and directions in which it slides are pinned. That can leave one cell's modulus a fifth too high. The moduli are Voigt's averages, an upper bound. Neighbours are counted within 0.4 Å of the sum of their covalent radii but not across four-membered rings, and their means are over the atoms. The mean bond length averages each kind of bond's median. The formation energy is from the elements' crystals and molecules, whose runs had their own cutoff and k-meshes, with no correction. The electrons' responses are plain r²SCAN's. The spectrum is of independent electrons on a finer mesh, with the empty bands raised by HSE06's shift. Tauc's line is fitted where α is 100,000 to 400,000 per cm. The index is at 1550 nm, from that spectrum alone. The index leaves out the defects' absorption, below the Tauc gap or under 0.25 eV in r²SCAN. A nearly gapless cell's index can be a fifth from the others'.", "check_against_measurements": {"summary": "Against measurements on chalcogenide films and glasses, this method's mean error, and its root-mean-square error in a change, were: density 3% low and 4% (32 cases, and 1 with no value); Young's modulus 14% low and 20% (32 cases); index 7% high and 11% (18 cases); dielectric constant κ 4% high and 24% (8 cases, and 2 with no value); Tauc gap 22% low and 29% (27 cases). Over amorphous materials of all sorts, they were 1% high and 2% for 50 bond lengths, and 1% high and 13% for 53 coordination numbers. Between like materials the Tauc gap did no better than predicting no change. There were too few cases to judge dielectric constant κ. No formation energy or thermal conductivity was compared.", "properties": {"density": {"bar": "met", "least_change_taken_as_resolved": "10%"}, "Young's modulus": {"bar": "missed, with an error in a change of 20%, against a bar of 13% and 44% for predicting no change", "least_change_taken_as_resolved": "22%"}, "refractive index": {"bar": "missed, with an error in a change of 11%, against a bar of 3.5% and 22% for predicting no change", "least_change_taken_as_resolved": "13%"}, "mean bond length": {"bar": "missed, with an error in a change of 2.7% among films, against a bar of 2% and 22% for predicting no change", "least_change_taken_as_resolved": "4%"}, "mean coordination number": {"bar": "missed, with an error in a change of 13% (15% among films), against a bar of 10% and 69% for predicting no change", "least_change_taken_as_resolved": "17%"}}, "failed": {"Tauc gap, between like materials": "an error in a change of 29%, against a bar of 9% and 24% for predicting no change"}}, "atoms_in_the_cell": {"As": 6, "S": 26, "Se": 68}, "density_g_per_cm3": 3.641, "youngs_modulus_gpa": 7.96, "mean_coordination": 2.04, "mean_bond_length_angstrom": 2.292, "formation_energy_ev_per_atom": 0.088, "refractive_index": 2.466, "tauc_gap_ev": 1.611, "bulk_modulus_gpa": 7.951, "shear_modulus_gpa": 2.985, "hse06_gap_between_levels_at_gamma_ev": 0.938, "failures": ["It gave no response to a field. The electrons didn't reach self-consistency."], "structure_from_the_learned_potential": {"cubic_cell_side_angstrom": 14.41, "positions_angstrom": {"As": [[1.174, 9.224, 9.649], [2.303, 6.932, 11.711], [14.26, 5.948, 5.503], [2.576, 7.724, 2.102], [12.348, 8.638, 8.484], [11.013, 5.158, 4.813]], "S": [[5.243, 2.64, 4.407], [9.105, 9.93, 7.831], [0.794, 13.535, 5.145], [10.95, 2.905, 5.37], [7.3, 10.277, 10.795], [6.969, 1.786, 5.316], [3.567, 9.728, 6.523], [5.532, 4.602, 4.704], [9.902, 2.029, 3.859], [0.673, 10.713, 7.949], [8.273, 8.925, 3.566], [12.345, 5.397, 6.625], [0.535, 14.079, 1.824], [14.221, 7.977, 14.026], [2.195, 9.321, 5.043], [9.614, 0.672, 7.37], [5.036, 1.776, 8.304], [1.26, 12.489, 8.764], [10.943, 13.906, 8.223], [2.481, 1.266, 10.268], [5.403, 9.383, 5.744], [3.69, 0.777, 7.214], [8.353, 11.143, 13.919], [10.661, 4.878, 12.517], [3.123, 11.317, 1.923], [3.897, 2.635, 9.912]], "Se": [[7.997, 4.717, 1.25], [9.94, 9.113, 2.105], [4.54, 5.206, 6.612], [11.636, 8.739, 4.927], [4.814, 6.968, 1.486], [3.618, 13.855, 10.924], [4.932, 0.268, 12.643], [11.146, 2.816, 9.825], [13.274, 9.519, 0.844], [5.812, 11.023, 4.314], [4.725, 4.651, 1.151], [14.167, 2.606, 14.002], [7.092, 0.0, 11.693], [9.061, 6.138, 5.91], [13.745, 1.554, 11.905], [2.492, 4.729, 12.702], [8.503, 11.668, 6.708], [6.064, 4.921, 8.365], [12.341, 10.958, 5.3], [1.105, 7.492, 7.928], [9.141, 2.36, 8.872], [13.107, 0.657, 7.76], [10.32, 4.701, 1.67], [6.508, 10.825, 12.848], [14.086, 13.227, 10.069], [12.543, 11.932, 3.149], [4.945, 10.134, 2.306], [4.681, 8.123, 9.531], [1.868, 8.648, 13.406], [6.527, 14.114, 4.901], [4.76, 0.128, 1.761], [9.78, 7.796, 10.878], [14.217, 3.942, 4.126], [13.354, 7.538, 3.842], [13.096, 13.998, 5.63], [1.791, 4.199, 2.931], [3.965, 12.779, 0.463], [11.897, 10.73, 13.771], [4.616, 7.835, 11.863], [8.849, 5.827, 11.693], [6.876, 13.829, 2.573], [4.789, 4.32, 13.263], [2.395, 2.267, 6.142], [1.446, 0.645, 3.748], [6.671, 7.144, 8.816], [10.663, 13.169, 2.444], [0.117, 4.455, 9.958], [6.033, 11.291, 9.33], [0.531, 12.217, 12.136], [1.928, 5.535, 8.918], [7.833, 6.821, 4.024], [0.499, 2.495, 7.455], [9.198, 1.617, 14.217], [10.878, 6.812, 9.012], [2.614, 7.201, 4.471], [7.395, 12.959, 8.411], [10.871, 10.449, 9.111], [8.091, 2.029, 12.172], [11.279, 1.051, 2.406], [7.632, 2.389, 1.32], [1.12, 5.918, 1.458], [13.164, 12.692, 13.525], [13.4, 9.014, 10.614], [11.506, 1.129, 11.584], [1.334, 0.955, 0.288], [11.141, 6.023, 14.328], [8.993, 9.001, 14.381], [14.23, 5.514, 12.001]]}}, "structure_relaxed_by_dft": {"cubic_cell_side_angstrom": 14.477, "positions_angstrom": {"As": [[1.078, 9.359, 9.68], [2.416, 6.975, 11.648], [14.342, 6.116, 5.482], [2.679, 7.73, 2.093], [12.208, 8.728, 8.568], [11.081, 5.15, 4.86]], "S": [[5.185, 2.69, 4.426], [9.004, 10.003, 7.983], [0.776, 13.676, 5.2], [11.083, 2.92, 5.506], [7.198, 10.306, 10.916], [6.855, 1.769, 5.349], [3.518, 9.869, 6.479], [5.652, 4.64, 4.629], [10.007, 1.985, 4.047], [0.457, 10.837, 8.031], [8.461, 8.966, 3.539], [12.426, 5.599, 6.624], [0.582, 14.246, 1.828], [14.313, 7.78, 13.942], [2.18, 9.397, 4.974], [9.53, 0.738, 7.342], [5.027, 1.938, 8.339], [1.225, 12.567, 8.806], [10.843, 13.925, 8.13], [2.601, 1.537, 10.518], [5.369, 9.43, 5.804], [3.599, 0.941, 7.333], [8.44, 11.116, 14.002], [10.65, 4.676, 12.613], [3.233, 11.309, 1.997], [4.025, 2.867, 9.959]], "Se": [[8.242, 4.717, 1.352], [10.058, 8.94, 1.967], [4.721, 5.342, 6.528], [11.665, 8.648, 4.709], [4.967, 7.026, 1.509], [3.662, 14.117, 10.93], [5.011, 0.175, 12.749], [11.136, 2.818, 9.864], [13.355, 9.31, 0.68], [5.937, 11.03, 4.387], [4.881, 4.73, 1.091], [14.076, 2.654, 14.157], [7.174, 14.416, 11.823], [9.109, 6.139, 5.891], [13.794, 1.525, 12.013], [2.648, 4.719, 12.588], [8.381, 11.753, 6.87], [6.225, 5.007, 8.289], [12.384, 10.836, 5.216], [1.058, 7.72, 7.844], [9.105, 2.243, 9.012], [12.855, 0.408, 7.846], [10.563, 4.627, 1.719], [6.538, 10.87, 13.007], [14.261, 13.319, 10.268], [12.638, 11.916, 3.122], [5.106, 10.196, 2.351], [4.722, 8.148, 9.379], [1.907, 8.56, 13.433], [6.367, 14.165, 4.964], [4.773, 0.105, 1.77], [9.884, 7.808, 11.181], [14.396, 4.011, 4.263], [13.419, 7.492, 3.663], [13.113, 13.848, 5.669], [1.977, 4.261, 3.153], [3.984, 12.774, 0.51], [12.079, 10.664, 13.695], [4.639, 7.884, 11.749], [8.89, 5.857, 11.941], [6.854, 13.871, 2.663], [4.895, 4.489, 13.232], [2.237, 2.505, 6.459], [1.238, 0.791, 3.794], [6.773, 7.25, 8.771], [10.782, 13.231, 2.456], [14.297, 4.752, 9.41], [5.953, 11.489, 9.547], [0.705, 12.383, 12.321], [1.884, 5.688, 8.565], [7.877, 6.916, 4.034], [0.42, 2.49, 7.848], [9.243, 1.526, 14.336], [10.705, 6.934, 9.108], [2.611, 7.267, 4.482], [7.368, 13.095, 8.609], [10.77, 10.547, 9.269], [8.184, 1.98, 12.272], [11.361, 1.038, 2.523], [7.783, 2.391, 1.42], [1.382, 5.795, 1.476], [13.323, 12.659, 13.666], [13.412, 8.946, 10.661], [11.602, 1.064, 11.576], [1.324, 1.218, 0.381], [11.415, 5.79, 14.325], [8.929, 8.93, 14.405], [14.21, 5.193, 11.607]]}}, "run_times": ["melt and quench on a learned NEP in LAMMPS, and an anneal on PET-MAD-S 1.6, 6 runs (100 atoms): 668 to 1,031 s each on 4 vCPUs (AMD EPYC, Intel Xeon).", "r²SCAN+rVV10 relaxation in VASP, 6 runs (100 atoms): 911 to 3,274 s each on 16 vCPUs (AMD EPYC, Intel Xeon).", "r²SCAN response to a field in VASP, with no result, 2 runs: 160 to 6,026 s each on 16 vCPUs (AMD EPYC).", "r²SCAN+rVV10 elastic constants in VASP, 5 runs (100 atoms): 1,025 to 2,271 s each on 16 vCPUs (AMD EPYC, Intel Xeon).", "HSE06 levels in VASP, 4 runs (100 atoms): 194 to 1,379 s each on 16 vCPUs (AMD EPYC, Intel Xeon).", "r²SCAN optical spectrum in VASP, 4 runs (100 atoms): 818 to 1,183 s each on 16 vCPUs (AMD EPYC).", "r²SCAN response to a field in VASP, 2 runs (100 atoms): 1,412 to 2,780 s each on 16 vCPUs (AMD EPYC, Intel Xeon).", "r²SCAN+rVV10 force constants in VASP, 2 runs (100 atoms): 685 to 1,378 s each on 16 vCPUs (Intel Xeon).", "r²SCAN+rVV10 elastic constants in VASP, with no result: 411 s on 16 vCPUs (AMD EPYC)."]}